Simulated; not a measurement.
{"formula": "Y3Cu4Ag2", "space_group": "C2/m", "property": "Bader charges", "method": {"name": "r²SCAN, with Bader's analysis of the density", "program": "our DFT code", "known_error": "In our tests on over 100 crystals, our DFT code's and VASP's mean charges of an element differed by 0.01 e in the median, and by about 0.3 e at most, in perchlorates, where our DFT code's match a calculation with all the electrons."}, "notes": ["Sites are numbered by element in the order of the structure's list, and are given only where an element's atoms differ by 0.05 e or more.", "A Bader charge is not an oxidation state: in a salt it's usually smaller, and in an alloy it also counts how the atoms share the space.", "Our own script averages the atoms' charges, and gives any maximum of the density on a bond between two like atoms of a non-metal or metalloid to those atoms.", "Electrons between the atoms, as in an electride, count as an atom's unless the density has a maximum there."], "values": {"mean_charges_e": {"Y": 1.68, "Cu": -0.77, "Ag": -0.98}, "charges_of_unlike_sites_e": {"Y1": 1.72, "Y2": 1.66, "Cu1": -0.68, "Cu2": -0.86}, "mean_basin_volumes_Å3": {"Y": 16.1, "Cu": 19.4, "Ag": 24.4}}, "structure": {"cell": {"a": 10.548, "b": 4.295, "c": 8.404, "beta": 113.29}, "sites": [["Y", "2a", 0, 0, 0], ["Y", "4i", 0.3494, 0, 0.3156], ["Cu", "4i", 0.0687, 0, 0.4122], ["Cu", "4i", 0.2705, 0, 0.947], ["Ag", "4i", 0.3619, 0, 0.7018]], "relaxed_in": "r²SCAN", "starting_structure": "a calculated one from the Alexandria database"}, "ground_state": {"method": "r²SCAN", "program": "our DFT code", "energy_above_hull_meV_per_atom": 46, "magnetic_order": "none"}, "run_times": {"this_property": ["Our DFT code, r²SCAN single point with Bader charges (9 atoms, 576 k-points): 17 s on 16 vCPUs (AMD EPYC)."]}}